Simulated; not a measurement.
{"material": "amorphous Nb₀.₉Zr₀.₁O₂.₄₅ on GaSb", "family": "amorphous insulators on silicon, germanium and other cubic channels", "design": {"channel": "GaSb", "host": "Nb", "guest": "Zr", "share": 0.1, "nitrogen": 0}, "what": "one cell of amorphous Nb₀.₉Zr₀.₁O₂.₄₅", "formula": "Nb26Zr3O71", "method": "Quenched from the melt with the learned potential PET-MAD, which also gave the vibrations, and relaxed with its cell in r²SCAN (our DFT code). The gap with vibrations is from one snapshot, so its difference from the gap at rest is noisy. A gap is at Γ. It passes over one filled level for every 20 anions, and up to as many empty ones that are spread over fewer than ten atoms. The number of empty levels that are passed over is 0 in r²SCAN, 0 in HSE06, and in dielectric-dependent PBE0 0 at rest and 2 in the snapshot. So those four gaps may not all end on the same level. With no empty level passed over in each, and the same filled ones, the gaps would be 3.68, 4.73, 5.39 and 4.84 eV. Our DFT code is version 0.2.0, and VASP is version 6.6.1, in our patched build r10. PET-MAD gives forces in two ways, as the gradient of its energy and by a quicker direct prediction, which needn't agree with it. This cell was quenched with the gradient, and the glasses in the method's own check against measurements with the direct forces. The optical permittivity is from r²SCAN in VASP.", "check_against_measurements": {"summary": "This method failed its check, against internal photoemission from one group on 12 channels and photoemission from seven groups on silicon. Between channels, a change in the insulator's conduction edge over the channel's valence edge was 0.68 eV off (root mean square), where 0.5 was allowed and predicting no change gives 0.70. A change of insulator was 0.69 eV off for electrons, against 0.64, and 0.87 for holes, against 0.92. Without silica, both were about twice as far off as predicting no change. Against internal photoemission, the conduction edges of insulators other than silica lay 0.5 eV too low on silicon, on average, and 0.5 eV too high on germanium. Barriers for holes were 0.7 eV too high on average, and Al₂O₃'s and HfO₂'s on silicon 0.9 to 2.3 eV too high. Nine of the alloy channels weren't compared, SiGe among them. The channel's gap, which the barrier for electrons subtracts, is unchecked, as are the density, the permittivity and the bonds.", "properties": {}}, "caveats": ["By our own rule, a cell is partly crystallised if its cations' strongest Bragg peak is over half a perfect crystal's. Glassy ones have 0.15 to 0.4 of it, and some lie between.", "The hybrid's gaps of these glasses can miss those of real films by about 2 eV either way. Silica's is 9.9 eV against a measured 8.9 (Afanas'ev and Stesmans, 2000)."], "quench_ps": 13.8, "partly_crystallised": false, "density_g_cm3": 3.908, "optical_permittivity_zz": 4.187, "gap_ev": {"r2scan": 3.683, "hse06": 4.731, "dielectric_dependent_pbe0": 5.394, "dielectric_dependent_pbe0_with_vibrations": 4.968}, "cations": {"Nb": {"anions_around": 5.231, "median_bond_angstrom": 1.936}, "Zr": {"anions_around": 6.333, "median_bond_angstrom": 2.12}}, "largest_force_left_ev_angstrom": 0.045, "structure_from_learned_potential": {"lattice_angstrom": [[11.779, 0.0, 0.0], [0.0, 11.779, 0.0], [0.0, 0.0, 11.779]], "sites_fractional": [["O", 0.936, 0.7417, 0.2942], ["Zr", 0.2557, 0.4083, 0.8354], ["O", 0.9758, 0.6378, 0.7798], ["O", 0.5922, 0.7684, 0.2434], ["Nb", 0.2814, 0.0091, 0.536], ["O", 0.9034, 0.8901, 0.6918], ["O", 0.2138, 0.1819, 0.5257], ["Nb", 0.5256, 0.3259, 0.1787], ["O", 0.6288, 0.5823, 0.4103], ["O", 0.9458, 0.5102, 0.429], ["Nb", 0.8616, 0.0821, 0.0892], ["O", 0.3148, 0.0613, 0.3855], ["O", 0.7114, 0.043, 0.1101], ["O", 0.7178, 0.5511, 0.2098], ["O", 0.9778, 0.1025, 0.72], ["Nb", 0.8539, 0.0179, 0.7892], ["Nb", 0.0993, 0.1872, 0.6603], ["Nb", 0.6173, 0.2345, 0.4284], ["O", 0.9996, 0.7008, 0.5455], ["Nb", 0.5229, 0.573, 0.812], ["O", 0.3438, 0.8646, 0.5043], ["O", 0.9232, 0.9069, 0.4587], ["O", 0.3774, 0.9438, 0.8652], ["Nb", 0.4092, 0.8272, 0.9529], ["O", 0.2542, 0.3991, 0.4337], ["O", 0.81, 0.8824, 0.885], ["O", 0.1677, 0.6355, 0.3685], ["O", 0.2299, 0.2553, 0.2523], ["O", 0.7162, 0.9303, 0.3234], ["O", 0.4839, 0.4619, 0.2468], ["O", 0.5179, 0.0997, 0.8057], ["O", 0.2428, 0.8471, 0.3083], ["Nb", 0.356, 0.113, 0.8035], ["O", 0.1906, 0.5685, 0.8084], ["O", 0.4184, 0.669, 0.3381], ["O", 0.9206, 0.0216, 0.2369], ["O", 0.4921, 0.9873, 0.2284], ["O", 0.5578, 0.6105, 0.0873], ["O", 0.313, 0.4326, 0.6645], ["O", 0.6037, 0.3624, 0.5137], ["Nb", 0.9066, 0.3352, 0.4417], ["Nb", 0.6692, 0.5223, 0.5469], ["Nb", 0.231, 0.4992, 0.5574], ["O", 0.8607, 0.1019, 0.9239], ["O", 0.2407, 0.0581, 0.156], ["O", 0.8096, 0.4254, 0.5552], ["O", 0.2892, 0.6488, 0.5521], ["O", 0.4044, 0.0568, 0.6328], ["Nb", 0.3007, 0.7322, 0.411], ["Nb", 0.9222, 0.5331, 0.9017], ["O", 0.5503, 0.5479, 0.6549], ["O", 0.5577, 0.8685, 0.0331], ["O", 0.4119, 0.2359, 0.1226], ["O", 0.9634, 0.9451, 0.0374], ["O", 0.4101, 0.4872, 0.8677], ["O", 0.0163, 0.5249, 0.1982], ["O", 0.3505, 0.8545, 0.1052], ["Nb", 0.884, 0.8136, 0.0055], ["Nb", 0.5752, 0.035, 0.6653], ["O", 0.8132, 0.6435, 0.9856], ["O", 0.2644, 0.7515, 0.9259], ["O", 0.4891, 0.7217, 0.8545], ["Nb", 0.6216, 0.9128, 0.1702], ["O", 0.1269, 0.2998, 0.7581], ["O", 0.5953, 0.1041, 0.5123], ["O", 0.8642, 0.2313, 0.1204], ["O", 0.8382, 0.4357, 0.029], ["Nb", 0.2922, 0.2463, 0.3899], ["O", 0.6517, 0.5286, 0.884], ["O", 0.8759, 0.4542, 0.7774], ["O", 0.5806, 0.8903, 0.6662], ["O", 0.7954, 0.8326, 0.1394], ["O", 0.7331, 0.074, 0.7129], ["O", 0.4483, 0.2558, 0.3752], ["Zr", 0.9757, 0.3661, 0.1193], ["O", 0.3546, 0.2645, 0.7912], ["O", 0.0865, 0.2431, 0.0791], ["Nb", 0.2439, 0.2187, 0.0744], ["O", 0.2143, 0.0767, 0.7088], ["Nb", 0.328, 0.9562, 0.2247], ["O", 0.0229, 0.7248, 0.9688], ["O", 0.7819, 0.2365, 0.4303], ["O", 0.6142, 0.3835, 0.0623], ["O", 0.6333, 0.2454, 0.2644], ["O", 0.2629, 0.355, 0.9961], ["Nb", 0.6995, 0.5288, 0.0509], ["Nb", 0.0134, 0.8486, 0.5911], ["Zr", 0.9236, 0.5543, 0.631], ["Nb", 0.0152, 0.6096, 0.3265], ["O", 0.0836, 0.487, 0.6039], ["Nb", 0.133, 0.7097, 0.8447], ["O", 0.1225, 0.8088, 0.7231], ["O", 0.0419, 0.4573, 0.9663], ["O", 0.0045, 0.2601, 0.5388], ["O", 0.2748, 0.1266, 0.9463], ["O", 0.961, 0.3283, 0.2965], ["Nb", 0.8651, 0.8954, 0.3122], ["O", 0.1305, 0.952, 0.5385], ["Nb", 0.5666, 0.6136, 0.2515], ["O", 0.7687, 0.6293, 0.6056]]}, "structure_after_r2scan": {"lattice_angstrom": [[11.715, 0.267, 0.085], [0.267, 11.761, -0.168], [0.085, -0.168, 11.804]], "sites_fractional": [["O", 0.9237, 0.7375, 0.2958], ["Zr", 0.2492, 0.414, 0.8369], ["O", 0.981, 0.6524, 0.7653], ["O", 0.603, 0.761, 0.2391], ["Nb", 0.2787, 0.0079, 0.5401], ["O", 0.9015, 0.8931, 0.6899], ["O", 0.2098, 0.1845, 0.5349], ["Nb", 0.5449, 0.3218, 0.1638], ["O", 0.6263, 0.5765, 0.4062], ["O", 0.9369, 0.5126, 0.4328], ["Nb", 0.846, 0.081, 0.0957], ["O", 0.3076, 0.0585, 0.3894], ["O", 0.6945, 0.0469, 0.1173], ["O", 0.7292, 0.5388, 0.2039], ["O", 0.9782, 0.1008, 0.7385], ["Nb", 0.8499, 0.0231, 0.7948], ["Nb", 0.0958, 0.1836, 0.6696], ["Nb", 0.6141, 0.2382, 0.4353], ["O", 0.0037, 0.7054, 0.5346], ["Nb", 0.5223, 0.5656, 0.8186], ["O", 0.3303, 0.8578, 0.5045], ["O", 0.9183, 0.9114, 0.4559], ["O", 0.3693, 0.935, 0.861], ["Nb", 0.3944, 0.822, 0.9533], ["O", 0.2465, 0.4026, 0.4437], ["O", 0.8064, 0.8843, 0.8826], ["O", 0.1638, 0.6399, 0.3591], ["O", 0.2473, 0.2618, 0.2557], ["O", 0.7059, 0.9323, 0.3274], ["O", 0.4948, 0.4556, 0.2348], ["O", 0.5173, 0.088, 0.8082], ["O", 0.2345, 0.8481, 0.3097], ["Nb", 0.3562, 0.1072, 0.8089], ["O", 0.2123, 0.5827, 0.7491], ["O", 0.4187, 0.669, 0.3191], ["O", 0.9099, 0.0192, 0.2372], ["O", 0.4803, 0.9778, 0.2336], ["O", 0.5699, 0.602, 0.0822], ["O", 0.3128, 0.4077, 0.6646], ["O", 0.6029, 0.3695, 0.5202], ["Nb", 0.9049, 0.3339, 0.4569], ["Nb", 0.6641, 0.5291, 0.5481], ["Nb", 0.2297, 0.4998, 0.5772], ["O", 0.8422, 0.1052, 0.9336], ["O", 0.2334, 0.0659, 0.1638], ["O", 0.8059, 0.4304, 0.5653], ["O", 0.3008, 0.636, 0.5352], ["O", 0.4086, 0.0511, 0.6285], ["Nb", 0.297, 0.7252, 0.4021], ["Nb", 0.9431, 0.5469, 0.8983], ["O", 0.5453, 0.5546, 0.6594], ["O", 0.5497, 0.8662, 0.0348], ["O", 0.4265, 0.2375, 0.1133], ["O", 0.9557, 0.9458, 0.0348], ["O", 0.4017, 0.4901, 0.8698], ["O", 0.0164, 0.5186, 0.2051], ["O", 0.3399, 0.8569, 0.1031], ["Nb", 0.8812, 0.8145, 0.9999], ["Nb", 0.5781, 0.0314, 0.6611], ["O", 0.8115, 0.6448, 0.9806], ["O", 0.2587, 0.7425, 0.9185], ["O", 0.4952, 0.7149, 0.8659], ["Nb", 0.6147, 0.9095, 0.1666], ["O", 0.1221, 0.2981, 0.7648], ["O", 0.6084, 0.1073, 0.517], ["O", 0.8549, 0.2305, 0.1342], ["O", 0.8767, 0.443, 0.0202], ["Nb", 0.2886, 0.2497, 0.4017], ["O", 0.6536, 0.5117, 0.883], ["O", 0.8862, 0.4737, 0.7761], ["O", 0.5983, 0.8871, 0.653], ["O", 0.7917, 0.8375, 0.1378], ["O", 0.7311, 0.08, 0.7166], ["O", 0.4443, 0.2496, 0.4069], ["Zr", 0.9703, 0.3556, 0.1454], ["O", 0.3476, 0.2587, 0.8029], ["O", 0.092, 0.2562, 0.0862], ["Nb", 0.256, 0.2266, 0.0805], ["O", 0.2178, 0.0729, 0.713], ["Nb", 0.3158, 0.9587, 0.2312], ["O", 0.0171, 0.7193, 0.9567], ["O", 0.7822, 0.2447, 0.4308], ["O", 0.6471, 0.37, 0.0547], ["O", 0.6274, 0.2405, 0.2711], ["O", 0.2658, 0.3555, 0.9972], ["Nb", 0.7144, 0.5222, 0.0435], ["Nb", 0.0085, 0.8576, 0.5813], ["Zr", 0.9208, 0.5667, 0.6252], ["Nb", 0.0102, 0.6086, 0.3329], ["O", 0.0756, 0.4794, 0.6011], ["Nb", 0.1353, 0.7075, 0.8206], ["O", 0.1261, 0.8151, 0.7143], ["O", 0.0937, 0.4968, 0.9118], ["O", 0.9933, 0.2495, 0.5542], ["O", 0.2828, 0.1234, 0.9577], ["O", 0.9708, 0.3208, 0.3137], ["Nb", 0.8545, 0.8953, 0.3104], ["O", 0.1203, 0.9683, 0.5457], ["Nb", 0.5743, 0.6096, 0.2478], ["O", 0.7608, 0.6398, 0.5987]]}, "run_times": ["r²SCAN and HSE06 on the channel's crystal in our DFT code (8 atoms): 64 s on 16 vCPUs (AMD EPYC).", "melt and quench of the insulator on the channel with PET-MAD, 10 runs (245 atoms): 671 to 1,405 s each on 16 vCPUs (AMD EPYC, Intel Xeon).", "r²SCAN relaxation of the stack in our DFT code, 10 runs (245 atoms): 485 to 828 s each on 16 vCPUs (AMD EPYC, Intel Xeon).", "melt, quench and vibrations of the glass with PET-MAD, on its energy's gradient, 6 runs (100 atoms): 3,254 to 3,373 s each on 4 vCPUs (AMD EPYC).", "r²SCAN relaxation of the glass in our DFT code, 6 runs (100 atoms): 130 to 1,316 s each on 16 vCPUs (AMD EPYC, Intel Xeon).", "levels of the glass in our DFT code, once with HSE06 and twice with dielectric-dependent PBE0, 6 runs (100 atoms): 239 to 862 s each on 16 vCPUs (AMD EPYC, Intel Xeon)."]}